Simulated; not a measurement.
{"formula": "Sr2YPaP4", "space_group": "P2/m", "property": "electric field gradients and quadrupole couplings", "method": {"name": "r²SCAN+rVV10", "program": "dft", "known_error": "In our tests on 74 crystals, 83 quadrupole couplings of various elements lay typically 10% from the measured ones, and within 25% four times in five, though small ones can be far off."}, "notes": ["The gradients are for atoms at rest. Vzz is the tensor's principal value of largest size. A coupling is the size of eQVzz/h, for the isotope's tabulated quadrupole moment Q (Stone, IAEA, INDC(NDS)-0833, 2021). A site's number counts its element's sites in the structure's order.", "Spin–orbit coupling is left out, which can move the gradients at and beside Pa. In our tests it moved some heavy elements' by next to nothing, and Bi's in Bi₂Se₃ by over half.", "The remaining notes are on the crystal's structure and ground state.", "Few compounds of Pa have been made, so a missing competing phase is likelier than usual."], "caution": "The crystal's structure or ground state is in some doubt; see the notes after the results.", "structure": {"cell": {"a": 7.118, "b": 4.158, "c": 7.325, "beta": 108.92}, "sites": [["Sr", "1a", 0, 0, 0], ["Sr", "1e", 0.5, 0.5, 0], ["Y", "1f", 0, 0.5, 0.5], ["Pa", "1g", 0.5, 0, 0.5], ["P", "2m", 0.2502, 0, 0.7182], ["P", "2n", 0.2687, 0.5, 0.284]], "relaxed_in": "r²SCAN+rVV10", "starting_structure": "a calculated one from the Alexandria database"}, "values": {"sites": {"Sr1": {"Vzz_1e21_V_per_m2": -2.21, "asymmetry": 0.77, "Vzz_axis": "at 52° to its shortest bond (to P)", "isotope": "87Sr", "quadrupole_coupling_size_MHz": 16.3, "highest_NQR_line_MHz": 2.58}, "Sr2": {"Vzz_1e21_V_per_m2": -2.66, "asymmetry": 0.67, "Vzz_axis": "at 45° to its shortest bond (to P)", "isotope": "87Sr", "quadrupole_coupling_size_MHz": 19.6, "highest_NQR_line_MHz": 3.14}, "Y": {"Vzz_1e21_V_per_m2": 1.77, "asymmetry": 0.63}, "Pa": {"Vzz_1e21_V_per_m2": null}, "P1": {"Vzz_1e21_V_per_m2": -0.9, "asymmetry": 0.58}, "P2": {"Vzz_1e21_V_per_m2": -0.56, "asymmetry": 0.61}}}, "ground_state": {"method": "r²SCAN+rVV10", "program": "dft", "energy_above_hull_meV_per_atom": 8, "magnetic_order": "none"}, "notes_on_the_results": {"notes": ["In 10²¹ V/m², Vzz comes out as +14.2 (asymmetry 0.41) at Pa. That isn't given as a value, since the f shell may be partly filled, and this calculation can't be relied on for which of its orbitals are filled.", "The remaining notes are on the crystal's structure and ground state.", "At its size, the gap in r²SCAN+rVV10 is typically 20 to 40% too narrow, by our tests, and can be under half the real one."]}, "run_times": {"this_property": ["r²SCAN+rVV10 single point with electric field gradients (8 atoms, 200 k-points): 32 s on 4 vCPUs (Intel Xeon)."]}}